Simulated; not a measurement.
{"formula": "RuB", "space_group": "Immm", "property": "plasma frequency and Fermi velocity", "method": {"name": "r²SCAN", "program": "The DFT code and BoltzTraP2 26.3.1", "known_error": "In our tests on 28 metals, its plasma frequencies missed the measured ones by 13% in the median and were mostly too high, most of all in the magnets Fe and FeSn, at 1.7 and 2.6 times the measured."}, "notes": ["BoltzTraP2 interpolated the bands from 832 irreducible k-points. The sums over the Fermi surface are at 300 K, without spin–orbit coupling. The plasma frequency is Drude's, unscreened. All electrons are taken to have one mean free path λ, which isn't calculated. Correlations that make electrons heavier are left out."], "structure": {"cell": {"a": 2.915, "b": 4.934, "c": 5.702}, "sites": [["Ru", "4i", 0, 0, 0.2527], ["B", "4g", 0, 0.3168, 0]], "relaxed_in": "r²SCAN", "starting_structure": "a calculated one from the Alexandria database"}, "values": {"plasma_frequency_eV": 5.89, "rms_fermi_velocity_1e5_m_per_s": 6.84, "resistivity_times_mean_free_path_1e-16_ohm_m2": 9.98, "lowest_plasma_frequency_eV": 3.28, "highest_plasma_frequency_eV": 6.96, "resistivity_times_mean_free_path_along_best_axis_1e-16_ohm_m2": 6.77, "resistivity_times_mean_free_path_along_worst_axis_1e-16_ohm_m2": 31.0}, "ground_state": {"method": "r²SCAN", "program": "dft", "energy_above_hull_meV_per_atom": 0, "magnetic_order": "none"}, "notes_on_the_results": {"notes": ["The plasma frequency is 6.96 eV along a, 6.70 along b and 3.28 along c, with a root mean square of 5.89. On their own k-mesh, these sums have 0.29 states per eV and atom at the Fermi level.", "The resistivity times λ is 6.77 × 10⁻¹⁶ Ω m² along a, 8.28 along b and 31.0 along c, with a harmonic mean of 9.98."]}, "run_times": {"this_property": ["r²SCAN single point with band energies, 3 runs (4 atoms, 1,215 k-points): from 10 s (bands at 320 k-points) to 16 s (bands at 832 k-points) on 4 vCPUs (AMD EPYC), summing to 37 s.", "BoltzTraP2, band interpolation and Boltzmann transport, 2 runs (4 atoms, 3 bands): 11 s (283 irreducible k-points) and 14 s (832 irreducible k-points) on 4 vCPUs (AMD EPYC).", "Together these used 4.1 vCPU-minutes."]}}